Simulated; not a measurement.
{"formula": "PdP2", "space_group": "C2/c", "property": "elastic stiffness", "method": {"name": "r²SCAN, from the stresses under strains of about 1% with the atoms relaxed, at 0 K", "program": "dft", "known_error": "In our tests of r²SCAN on semiconductors and insulators without moments, the bulk modulus was typically 6% from the measured one (167 crystals), and the shear modulus 4%, mostly too high (57)."}, "notes": ["The constants are the independent ones, in Voigt's notation, with x along a and y in the plane of a and b.", "The first three moduli are a polycrystal's, as Hill's means of Reuss's and Voigt's bounds, and they give the sound speeds and the Debye temperature. The hydrostatic bulk modulus is a single crystal's, in the limit of zero pressure. The minimum conductivity is Cahill's estimate of what vibrations alone would carry in the same solid fully disordered, at high temperature, and isn't the crystal's.", "An elastically stable crystal can still have unstable vibrations."], "caution": "Some of these results are doubtful; see the notes after them.", "values": {"bulk_modulus_GPa": 121, "shear_modulus_GPa": 65.6, "young_modulus_GPa": 167, "poisson_ratio": 0.27, "elastically_stable": true, "elastic_constants_GPa": {"C11": 144, "C12": 71.9, "C13": 105, "C22": 321, "C23": 87.0, "C33": 221, "C44": 98.0, "C55": 101, "C66": 42.3, "C15": -40.2, "C25": -7.2, "C35": -63.5, "C46": -23.7}, "density_g_per_cm3": 5.52, "hydrostatic_bulk_modulus_GPa": 107, "bulk_modulus_bounds_GPa": [107, 135], "shear_modulus_bounds_GPa": [54.8, 76.4], "universal_anisotropy_index": 2.2, "bulk_over_shear_modulus": 1.85, "young_moduli_along_x_y_z_GPa": [88.7, 271, 125], "linear_compressibilities_along_x_y_z_per_TPa": [5.57, 1.29, 2.47], "longitudinal_sound_speed_km_per_s": 6.15, "transverse_sound_speed_km_per_s": 3.45, "mean_sound_speed_km_per_s": 3.84, "debye_temperature_K": 445, "minimum_lattice_thermal_conductivity_W_per_m_K": 1.1}, "measured": ["Measured: density 5.638 g/cm³ (x-ray).", "Measured: density 5.631 g/cm³ (monoclinic, single crystal, X-ray density, single-crystal X-ray diffraction).", "Measured: density 5.631 g/cm³ (NiP2 type, calculated from the unit cell)."], "structure": {"cell": {"a": 6.895, "b": 5.864, "c": 5.887, "beta": 121.67}, "sites": [["Pd", "4c", 0.25, 0.25, 0], ["P", "8f", 0.1862, 0.1241, 0.334]], "relaxed_in": "r²SCAN", "starting_structure": "a calculated one from the Materials Project"}, "ground_state": {"method": "r²SCAN", "program": "dft", "energy_above_hull_meV_per_atom": 0, "magnetic_order": "none"}, "notes_on_the_results": {"notes": ["The crystal is so anisotropic that its polycrystal's shear modulus, and what follows from that, is only a rough guide.", "The remaining notes are on the crystal's structure and ground state.", "At its size, the gap in r²SCAN is typically 20 to 40% too narrow, by our tests, and can be under half the real one."]}, "run_times": {"this_property": ["r²SCAN relaxation in a fixed cell for the elastic constants, 5 runs (6 atoms, 504 k-points): from 11 s to 32 s (both of those: 4 steps) on 16 vCPUs, summing to 91 s.", "r²SCAN relaxation in a fixed cell for the elastic constants, 3 runs (6 atoms, 504 k-points): from 10 s (4 steps) to 11 s (5 steps) on one H100 GPU, summing to 31 s.", "Together these used 24 vCPU-minutes and 31 s of an H100."]}}